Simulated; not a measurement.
{"formula": "Bi2Cu2O2TeSe", "space_group": "P4mm", "property": "second-order optical susceptibility", "method": {"name": "r²SCAN perturbation theory to third order, for the electrons at low frequency with the ions held", "program": "The DFT code, with our own scripts for the figures over directions", "known_error": "The error of these figures isn't known, since our tests against measurement counted no such run."}, "notes": ["The response has local fields but no excitons, and keeps r²SCAN's own gap, which is about 0.2 eV on its k-mesh, though a mesh can miss the band edges.", "Copper's filled 3d levels lie too high in r²SCAN, which often makes the gap far too narrow, so the electrons' response may be several times too large.", "Where a cation has a lone pair, as Pb, Bi and Sn can, r²SCAN can greatly overstate the polar distortion, as it did in PbTiO₃ and Sn₂P₂S₆.", "The remaining notes are on the crystal's structure and ground state.", "r²SCAN puts Cu's and Ag's filled d levels too high, so such a compound's gap is typically 0.6 to 1.1 eV too narrow, and can close.", "With spin–orbit coupling a gap in r²SCAN is usually too narrow, so it needn't be nearer the real one than the gap without."], "caution": "Some of these results are doubtful; see the notes after them.", "values": {"powder_d_pm_per_V": null, "largest_d_with_pump_and_harmonic_polarised_alike_pm_per_V": null}, "structure": {"cell": {"a": 3.973, "c": 9.343}, "sites": [["Bi", "1a", 0, 0, 0], ["Bi", "1b", 0.5, 0.5, 0.2642], ["Cu", "2c", 0.5, 0, 0.6536], ["O", "2c", 0.5, 0, 0.1286], ["Te", "1a", 0, 0, 0.4628], ["Se", "1b", 0.5, 0.5, 0.8128]], "relaxed_in": "r²SCAN", "starting_structure": "a calculated one from the Open Quantum Materials Database"}, "ground_state": {"method": "r²SCAN", "program": "dft", "energy_above_hull_meV_per_atom": 24, "magnetic_order": "none"}, "notes_on_the_results": {"notes": ["This run failed a check, so its figures are only in these notes, as calculated, and aren't given as values. In r²SCAN the gap is only 0.18 eV, under our limit of 0.3 eV, below which a response of third order may be far off. In r²SCAN the least direct gap is only 0.33 eV, under our limit of 0.7 eV, below which a response of third order depends strongly on the gap, and may not be converged.", "d = χ⁽²⁾/2 in pm/V, with x, y and z along a, b and c: d₃₁ = −355, d₃₃ = −133, and symmetry gives the rest.", "Kurtz and Perry's root mean square over orientations, as for a powder, is 369 pm/V. With the pump and its harmonic polarised alike, d reaches 438 pm/V, at θ = 50° from z, at any φ.", "The electrons' refractive index at low frequency is 3.938 for light polarised across c and 3.606 along it. Miller's ratio, the powder's d over the cube of the mean susceptibility of 13.7, is 0.144 pm/V. The run bounds its own numerical error at 1.79 pm/V in an entry of d.", "Spin–orbit coupling, which this response leaves out, closes the crystal's calculated gap, and if it closes the real one these values don't hold.", "The remaining notes are on the crystal's structure and ground state.", "Spin–orbit coupling takes the ground state's density of states at the Fermi level from 0.00 to 0.03 per eV per atom."]}, "run_times": {"this_property": ["r²SCAN DFPT Raman tensors and χ⁽²⁾ with their ground state (8 atoms, 108 k-points, 1,944-point k-mesh for the density and further k-points of its own for the field's response): 8.7 min on 16 vCPUs (Intel Xeon)."]}}